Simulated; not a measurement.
{"formula": "AgBiF4", "space_group": "P4/mmm", "property": "doping limits", "method": {"name": "r²SCAN supercells of the charged native defects, at one k-point, corrected for their size, and set against HSE06's band edges", "program": "VASP 6.6.1, with our DFT code for the band edges and the permittivity, and pydefect 0.10.1 for the correction", "known_error": "Where two crystals' limits differed by 0.75 eV or more, the one with the lower value had reached the higher measured carrier density in 26 of 26 p-type pairs, mostly against three oxides, and 36 of 47 n-type ones, and in wide gaps the limits can be too hopeful by 0.7 eV or more."}, "notes": ["The limits are from vacancies of Ag, Bi and F; interstitial Ag, Bi and F; the antisites F on Ag, F on Bi, Ag on F, Bi on F, Bi on Ag and Ag on Bi. Net charges are in brackets, with any spin. With its electrons paired, each is taken at its usual charges, or, if it has none, at growing charges of both signs, up to one that is too great for it, and beyond 4 only as far as its ions' full charges lead. Unpaired electrons are tried where one of those states has a level for them. A listed state needn't be the defect's stable one anywhere in the gap, and at a high charge may include carriers that the host traps beside it. The supercell has 48 atoms, and its images lie 9.8 Å apart. There, at one mean-value k-point, away from Γ, VASP relaxed 61 defect structures with PBEsol, and then, with r²SCAN, each defect's best at each charge that it held. A relaxation stops, often at its first step in the second functional, once it is predicted to gain under 4 meV more in the first or 8 meV in the second, and that gain is counted. One that runs out of steps may have up to 50 meV left. The size correction (after Kumagai and Oba) uses a static permittivity of 9 to 75 by axis.", "A limit is the Fermi level at which the first of these native defects costs nothing, and says nothing of whether a dopant dissolves or is shallow. The growth may be as rich in F as the element is at 0 K, and isn't limited by the hot gas.", "The remaining notes are on the crystal's structure and ground state.", "r²SCAN puts Cu's and Ag's filled d levels too high, so such a compound's gap is typically 1 to 2 eV too narrow, and can close.", "With spin–orbit coupling a gap in r²SCAN is usually too narrow, so it needn't be nearer the real one than the gap without."], "structure": {"cell": {"a": 3.957, "c": 5.816}, "sites": [["Ag", "1a", 0, 0, 0], ["Bi", "1d", 0.5, 0.5, 0.5], ["F", "4i", 0, 0.5, 0.2734]], "relaxed_in": "r²SCAN", "starting_structure": "a calculated one, made by putting other elements into a structure from the Materials Project or the Crystallography Open Database and relaxing it with the learned potential PET-OMat"}, "values": {"host_band_gap_eV": 3.81, "p_type_limit_above_valence_band_eV": null, "n_type_limit_below_conduction_band_eV": null, "growth_for_these_limits": "the best for each doping"}, "ground_state": {"method": "r²SCAN", "program": "our DFT code", "energy_above_hull_meV_per_atom": 19, "magnetic_order": "none"}, "notes_on_the_results": {"notes": ["Aligned by the mean electrostatic potential, HSE06's valence-band top lies 1.08 eV below r²SCAN's, and its conduction-band bottom 0.45 eV above r²SCAN's, whose gap is 2.28 eV with the supercell's settings. These values leave out spin–orbit coupling, which narrows the ground state's gap by 0.49 eV. HSE06 can make a gap this wide too narrow, and both limits too hopeful. In our tests the limits were up to 0.7 eV too hopeful in main-group oxides and nitrides, and the gaps fell shortest in salts, while those of titanates and a tantalate were about right. The chemical potentials are bounded by the crystal's competing phases, calculated in our DFT code with r²SCAN at 0 K. Any lower form of its own formula is ignored. These energies put the crystal 19 meV per atom above its competing phases of other formulas, which is within the functional's error, so it is taken as level with them, which narrows the chemical potentials' range or fixes them.", "p-type limit: not settled, since a calculation gave no energy for interstitial F (+), which might pin first. The structures that did settle put it at 1.52 eV or more, counted from the valence-band top into the gap. With the Fermi level at that value, Bi on Ag (4+) costs nothing. This is with chemical potentials, counted from the elements at 0 K, of −0.59 eV for Ag, −5.31 eV for Bi and −1.73 eV for F, in equilibrium with solid AgF from our own calculations, solid AgBi₄F₁₃ (structure by analogy) and solid Ag₃F₄ (structure by analogy). The limit depends on how stable solid AgF, solid AgBi₄F₁₃ and solid Ag₃F₄ really are, for which only a predicted structure was used.", "In that growth, with the Fermi level at the valence-band top, the formation energies, in the order in which the donors would pin it, are −6.08 eV for Bi on Ag (4+), −1.43 eV for Bi on Ag (2+), −0.50 eV for interstitial Ag (+), −0.34 eV for the F vacancy (+), −0.61 eV for Ag on F (2+), 0.00 eV for Bi on F (4+), 0.44 eV for interstitial Bi (3+), 2.72 eV for Bi on F (3+, spin 1/2), 3.14 eV for interstitial Bi (2+, spin 1/2), 2.03 eV for Ag on F (+, spin 1/2) and 4.27 eV for Bi on F (2+). Bi on Ag (4+) has 8 F at 2.35 to 2.45 Å, where Ag had 8 F at 2.54 Å.", "n-type limit: not settled, since the whole cell rearranged around F on Bi (4−), which might pin first. The structures that did settle put it at 2.22 eV or more, counted from the conduction-band bottom into the gap. With the Fermi level at that value, Ag on Bi (2−) costs nothing. This is with chemical potentials, counted from the elements at 0 K, of −0.31 eV for Ag, −4.47 eV for Bi and −2.01 eV for F, in equilibrium with solid AgF from our own calculations, solid AgBi₄F₁₃ (structure by analogy) and solid Ag₅F₄ from our own calculations. The limit depends on how stable solid AgF, solid AgBi₄F₁₃ and solid Ag₅F₄ really are, for which only a predicted structure was used.", "In that growth, with the Fermi level at the conduction-band bottom, the formation energies, in the order in which the acceptors would pin it, are −4.43 eV for Ag on Bi (2−), −5.43 eV for the Bi vacancy (3−), −1.77 eV for interstitial F (−), −3.37 eV for F on Ag (2−), −1.67 eV for the Ag vacancy (−), −3.20 eV for the Bi vacancy (2−, spin 1/2), 1.48 eV for the F vacancy (−), 7.25 eV for Bi on F (2−) and 8.08 eV for Bi on F (−, spin 1/2). For F on Bi (2−), F on Bi (3−), Ag on F (2−), Ag on F (4−), a lower form of Bi on F (2−) and Bi on F (4−) there is only a rough estimate from PBEsol, by which each would pin the Fermi level later. Ag on Bi (2−) has 8 F at 2.53 to 2.55 Å, where Bi had 8 F at 2.38 Å.", "Interstitial Bi (5+), interstitial Bi (4+), F on Ag (2+), F on Bi (2+), Ag on F (4+), Ag on F (3+), Bi on Ag (5+), Bi on Ag (3+) and Ag on Bi (−) are left out, since each doesn't hold that charge here, and takes electrons from the valence band or from distant atoms. F on Ag (4−) and F on Ag (3−) are left out, since each doesn't hold that charge here, and gives electrons to the conduction band or to distant atoms. Whether a defect holds a charge was tested only in PBEsol or r²SCAN, so a state that is left out might be held with the Fermi level between r²SCAN's band edge and HSE06's."]}, "run_times": {"this_property": ["Our DFT code, r²SCAN single point, 2 runs (6 atoms): 4 s (96 k-points) and 6 s (392 k-points) on 4 vCPUs (AMD EPYC).", "Our DFT code, HSE06 single point with band energies (6 atoms, 108 k-points, bands at 2 k-points): 16 s on 16 vCPUs (Intel Xeon).", "Our DFT code, r²SCAN single point with band energies (6 atoms, 216 k-points, bands at 4 k-points): 4 s on 4 vCPUs (AMD EPYC).", "Our DFT code, r²SCAN DFPT Γ-point phonons, permittivity and Born charges with their ground state (6 atoms, 150 k-points, further k-points of its own for the field's response): 51 s on 4 vCPUs (Intel Xeon).", "pydefect, finite-size charge corrections, 80 runs: 2 to 5 s each on 4 vCPUs, summing to 3.7 min.", "Our DFT code, r²SCAN DFPT permittivity and Born charges with their ground state (6 atoms, 150 k-points, further k-points of its own for the field's response): 25 s on 4 vCPUs (AMD EPYC).", "Our DFT code, RPA@r²SCAN dielectric matrix at one q-point with its ground state (6 atoms, 4 k-points, 818 empty bands, 150 eV screening cutoff): 14 s on 4 vCPUs (Intel Xeon).", "Our DFT code, DD-RSH-CAM single point (6 atoms, 108 k-points): 21 s on 16 vCPUs (Intel Xeon).", "Our DFT code, DD-RSH-CAM's screened stand-in single point with band energies (6 atoms, 108 k-points, bands at 2 k-points): 31 s on 16 vCPUs (Intel Xeon).", "Its runs, timed or not, include those on the perfect crystal, and any on an element, but not those behind its hull of competing phases."]}}